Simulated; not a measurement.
{"material": "Sn(100) on YVO₄(100) (zircon structure)", "family": "metal films on oxides and halides", "design": {"metal": "Sn(100)", "substrate": "YVO4(100)"}, "interface": "Sn(100) on YVO₄(100) (zircon structure)", "metal_structure": "β-tin", "model": "A clean film on a clean face, at 0 K. It is strained to a common cell with at least six of its atoms to a layer, and never to a smaller one or a multiple of that, even where the two lattices match, so it usually meets the face at many different sites. The work of adhesion is the work to part them, or twice the metal's surface energy if that is less. The contact angle follows from it by the Young–Dupré equation.", "method": "r²SCAN+rVV10 with PAW at 450 eV, in the DFT code. The learned potential PET-MAD searched for the face's reconstruction and the film's placing, and DFT relaxed the lowest that it found, with the ceramic's lower half held and the film's outer layers rigid. There is no dipole correction. Each material's crystal and surface energy, and an insulator's band edges, were calculated once beforehand, and aren't among this design's timed runs.", "check_against_measurements": {"summary": "The work of adhesion was compared with published wetting, mostly read at second hand (Harding 1970, Ogino 1973, Li 1992, Gladkikh 2015, and others). Nearly all is of liquid drops, whose works were divided by 0.78, the median ratio of the liquids' measured tensions to the calculated surface energies. On 46 pairs, changes were 0.73 J/m² off, against 0.84 for predicting none, but changes of substrate alone were no better than predicting none, and Fe, Co and Ni on silica came out about 1 J/m² too low. So the least change is supported only for a change of metal. A single contact angle, fitted to all pairs, does better, at 0.60. Pairs that reacted in the laboratory were left out, though some are allowed here, such as Ti on MgO. The angle was not scored, and the height and the barrier are unchecked. Three pairs that were found later, on Y₂O₃ and BaTiO₃, were missed by 0.4 to 0.6 J/m², and leave those figures nearly as they are. Only 16 of the listed crystals were compared, so the rest are unchecked, as are films of Sb, Bi and compounds.", "properties": {"work of adhesion": {"bar": "missed, with an error in a change of 0.73 J/m² where at most 0.45 was allowed, and 73% of signs right where 80% were needed", "least_change_taken_as_resolved": "0.8 J/m²"}}, "failed": {"a work of adhesion's change between two substrates": "an error in a change of 0.68 J/m², against a bar of 0.45 and 0.60 for predicting no change"}}, "warnings": ["A barrier below about 1 eV may be no barrier at all, since r²SCAN's Fermi level stops near its own conduction edge, which lies up to 0.8 eV below HSE06's.", "There is no Hubbard U, and no spin unless the metal is a magnet, so electrons that pass to the oxide's cations are poorly described."], "caution": "Some of these results are doubtful; see the notes after them.", "work_of_adhesion_J_per_m2": 0.48, "work_to_part_J_per_m2": 0.48, "work_to_part_before_sides_relax_J_per_m2": 0.59, "work_to_part_by_PET_MAD_J_per_m2": 0.18, "given_back_as_sides_relax_J_per_m2": {"film": 0.05, "ceramic": 0.06}, "contact_angle_degrees": 101, "metal_surface_energy_J_per_m2": 0.59, "ceramic_surface_energy_mean_of_both_faces_J_per_m2": 0.79, "first_layer_above_highest_ceramic_atom_angstrom": 2.28, "first_layer_to_nearest_ceramic_atom": {"Sn–O": {"least_angstrom": 2.29, "mean_angstrom": 3.1, "film_atoms": 10, "film_atoms_near_the_least": 3, "near_means_within_angstrom": 0.35}, "Sn–Y": {"least_angstrom": 3.62, "mean_angstrom": 4.07, "film_atoms": 10, "film_atoms_near_the_least": 4, "near_means_within_angstrom": 0.35}, "Sn–V": {"least_angstrom": 3.71, "mean_angstrom": 4.0, "film_atoms": 10, "film_atoms_near_the_least": 6, "near_means_within_angstrom": 0.35}}, "in_the_top_angstrom_of_a_cell_of_the_bare_face": "2 O", "area_angstrom2": 89.1, "film_principal_strains": [0.0315, -0.0665], "angle_as_laid_between_film_shortest_in_plane_bond_and_face_shortest_repeat_degrees": 14.1, "k_mesh": [4, 2, 1], "electron_barrier_with_HSE06_edges_eV": 0.3, "ceramic_HSE06_gap_on_its_mesh_eV": 4.5, "barrier_range_over_the_middle_atoms_eV": 0.18, "barrier_definition": "The bulk's HSE06 conduction edge, lined up on the electrostatic potential at the slab's middle atoms, less the slab's r²SCAN+rVV10 Fermi level. The range is the span of those atoms' line-ups. That span is between single sites of a thin, relaxed slab, and isn't the mean's error. In 173 test designs the innermost atoms alone moved the mean by at most about 0.25 eV.", "bulk_HSE06_and_r2SCAN_edges_seconds_on_16_CPUs": 278, "crystals": ["YVO₄ is indexed in I41/amd, with a = 7.105 Å, c = 6.272 Å, as DFT relaxed it. It started from the Crystallography Open Database's entry 9009764, which PET-MAD relaxed first."], "structure_relaxed_by_PET_MAD": {"cell_angstrom": [[6.272, 0.0, 0.0], [0.0, 14.209, 0.0], [0.0, 0.0, 32.012]], "elements": ["O", "O", "O", "O", "Y", "Y", "Y", "Y", "V", "V", "O", "O", "V", "V", "O", "O", "O", "O", "O", "O", "O", "O", "O", "O", "O", "O", "O", "O", "Y", "Y", "Y", "Y", "V", "V", "V", "V", "O", "O", "O", "O", "O", "O", "O", "O", "O", "O", "O", "O", "O", "O", "O", "O", "Y", "Y", "Y", "Y", "V", "V", "V", "V", "O", "O", "O", "O", "O", "O", "O", "O", "O", "O", "O", "O", "Sn", "Sn", "Sn", "Sn", "Sn", "Sn", "Sn", "Sn", "Sn", "Sn", "Sn", "Sn", "Sn", "Sn", "Sn", "Sn", "Sn", "Sn", "Sn", "Sn", "Sn", "Sn", "Sn", "Sn", "Sn", "Sn", "Sn", "Sn", "Sn", "Sn", "Sn", "Sn", "Sn", "Sn", "Sn", "Sn", "Sn", "Sn", "Sn", "Sn"], "positions_angstrom": [[4.305, 0.005, 5.5], [4.305, 7.109, 5.5], [3.535, 3.553, 5.5], [3.535, 10.658, 5.5], [1.607, 3.552, 6.821], [1.607, 10.657, 6.821], [6.233, 0.001, 6.82], [6.233, 7.105, 6.82], [3.151, 0.001, 6.69], [3.151, 7.105, 6.69], [2.008, 5.805, 6.63], [2.008, 12.909, 6.63], [4.69, 3.554, 6.689], [4.69, 10.659, 6.689], [2.007, 1.301, 6.636], [2.007, 8.405, 6.636], [5.834, 2.254, 6.631], [5.834, 9.358, 6.631], [5.833, 4.854, 6.63], [5.833, 11.959, 6.63], [4.208, 14.206, 8.069], [4.208, 7.101, 8.069], [3.634, 3.553, 8.068], [3.634, 10.658, 8.068], [0.472, 14.209, 9.008], [0.472, 7.104, 9.008], [1.096, 3.552, 9.008], [1.096, 10.657, 9.008], [4.704, 0.0, 10.316], [4.704, 7.105, 10.316], [3.136, 3.552, 10.316], [3.136, 10.657, 10.316], [0.0, 3.552, 10.316], [0.0, 10.657, 10.316], [1.568, 0.0, 10.316], [1.568, 7.105, 10.316], [5.182, 4.863, 10.316], [5.182, 11.968, 10.316], [2.658, 5.794, 10.316], [2.658, 12.898, 10.316], [5.182, 2.241, 10.316], [5.182, 9.346, 10.316], [2.658, 1.311, 10.316], [2.658, 8.416, 10.316], [1.105, 3.559, 11.645], [1.102, 10.662, 11.652], [0.466, -0.006, 11.65], [0.464, 7.103, 11.648], [3.639, 3.567, 12.604], [3.633, 10.695, 12.618], [4.209, 14.175, 12.604], [4.202, 7.11, 12.624], [1.561, 3.551, 13.801], [1.581, 10.671, 13.816], [6.243, 14.224, 13.817], [6.287, 7.106, 13.813], [3.127, 14.224, 13.932], [3.158, 7.109, 13.972], [4.679, 3.573, 13.959], [4.705, 10.65, 13.949], [2.001, 1.314, 13.902], [2.04, 8.411, 13.986], [5.8, 2.267, 13.991], [5.828, 9.354, 13.915], [2.038, 5.81, 13.975], [2.007, 12.91, 14.021], [5.817, 4.87, 13.981], [5.809, 11.965, 14.032], [4.258, 0.098, 15.191], [4.353, 7.111, 15.22], [3.493, 3.577, 15.186], [3.552, 10.569, 15.213], [7.232, 15.652, 17.404], [8.46, 12.79, 17.732], [6.032, 18.466, 17.676], [10.785, 21.346, 17.499], [9.771, 24.265, 17.473], [9.307, 18.087, 17.582], [10.443, 15.17, 17.557], [7.757, 20.904, 17.54], [6.708, 23.789, 17.441], [5.466, 26.637, 17.769], [10.33, 15.663, 20.632], [5.321, 12.827, 20.66], [9.084, 18.5, 20.659], [7.812, 21.316, 20.485], [6.592, 24.168, 20.417], [7.312, 15.229, 20.408], [8.582, 26.566, 20.635], [6.07, 18.054, 20.591], [11.07, 20.885, 20.663], [9.839, 23.724, 20.634], [7.1, 15.787, 23.578], [8.355, 12.945, 23.578], [5.846, 18.629, 23.578], [10.863, 21.471, 23.578], [9.609, 24.312, 23.578], [9.296, 17.918, 23.578], [10.55, 15.076, 23.578], [8.041, 20.76, 23.578], [6.787, 23.602, 23.578], [5.532, 26.444, 23.578], [10.236, 15.787, 26.512], [5.219, 12.945, 26.512], [8.982, 18.629, 26.512], [7.728, 21.471, 26.512], [6.473, 24.312, 26.512], [7.414, 15.076, 26.512], [8.668, 26.444, 26.512], [6.16, 17.918, 26.512], [11.177, 20.76, 26.512], [9.923, 23.602, 26.512]]}, "structure_relaxed_by_DFT": {"cell_angstrom": [[6.272, 0.0, 0.0], [0.0, 14.209, 0.0], [0.0, 0.0, 32.012]], "elements": ["O", "O", "O", "O", "Y", "Y", "Y", "Y", "V", "V", "O", "O", "V", "V", "O", "O", "O", "O", "O", "O", "O", "O", "O", "O", "O", "O", "O", "O", "Y", "Y", "Y", "Y", "V", "V", "V", "V", "O", "O", "O", "O", "O", "O", "O", "O", "O", "O", "O", "O", "O", "O", "O", "O", "Y", "Y", "Y", "Y", "V", "V", "V", "V", "O", "O", "O", "O", "O", "O", "O", "O", "O", "O", "O", "O", "Sn", "Sn", "Sn", "Sn", "Sn", "Sn", "Sn", "Sn", "Sn", "Sn", "Sn", "Sn", "Sn", "Sn", "Sn", "Sn", "Sn", "Sn", "Sn", "Sn", "Sn", "Sn", "Sn", "Sn", "Sn", "Sn", "Sn", "Sn", "Sn", "Sn", "Sn", "Sn", "Sn", "Sn", "Sn", "Sn", "Sn", "Sn", "Sn", "Sn"], "positions_angstrom": [[4.305, 0.005, 5.5], [4.305, 7.109, 5.5], [3.535, 3.553, 5.5], [3.535, 10.658, 5.5], [1.607, 3.552, 6.821], [1.607, 10.657, 6.821], [6.233, 0.001, 6.82], [6.233, 7.105, 6.82], [3.151, 0.001, 6.69], [3.151, 7.105, 6.69], [2.008, 5.805, 6.63], [2.008, 12.909, 6.63], [4.69, 3.554, 6.689], [4.69, 10.659, 6.689], [2.007, 1.301, 6.636], [2.007, 8.405, 6.636], [5.834, 2.254, 6.631], [5.834, 9.358, 6.631], [5.833, 4.854, 6.63], [5.833, 11.959, 6.63], [4.208, 14.206, 8.069], [4.208, 7.101, 8.069], [3.634, 3.553, 8.068], [3.634, 10.658, 8.068], [0.472, 14.209, 9.008], [0.472, 7.104, 9.008], [1.096, 3.552, 9.008], [1.096, 10.657, 9.008], [4.704, 0.0, 10.316], [4.704, 7.105, 10.316], [3.136, 3.552, 10.316], [3.136, 10.657, 10.316], [0.0, 3.552, 10.316], [0.0, 10.657, 10.316], [1.568, 0.0, 10.316], [1.568, 7.105, 10.316], [5.182, 4.863, 10.316], [5.182, 11.968, 10.316], [2.658, 5.794, 10.316], [2.658, 12.898, 10.316], [5.182, 2.241, 10.316], [5.182, 9.346, 10.316], [2.658, 1.311, 10.316], [2.658, 8.416, 10.316], [1.101, 3.563, 11.632], [1.092, 10.663, 11.638], [0.474, -0.006, 11.635], [0.465, 7.098, 11.632], [3.621, 3.579, 12.561], [3.607, 10.705, 12.568], [4.225, 14.163, 12.55], [4.21, 7.098, 12.564], [1.543, 3.551, 13.807], [1.583, 10.668, 13.836], [6.236, 14.22, 13.83], [6.283, 7.113, 13.809], [3.125, 14.227, 13.871], [3.154, 7.101, 13.908], [4.666, 3.575, 13.913], [4.702, 10.649, 13.889], [2.006, 1.327, 13.824], [2.042, 8.409, 13.927], [5.78, 2.266, 13.926], [5.821, 9.344, 13.844], [2.029, 5.801, 13.936], [2.009, 12.909, 14.003], [5.802, 4.872, 13.947], [5.808, 11.968, 13.999], [4.231, 0.111, 15.136], [4.341, 7.099, 15.16], [3.477, 3.582, 15.154], [3.588, 10.557, 15.169], [7.064, 15.311, 17.192], [8.604, 12.591, 17.611], [6.424, 18.278, 17.488], [10.56, 21.092, 17.435], [10.077, 24.077, 17.496], [9.619, 18.252, 17.461], [10.225, 15.314, 17.573], [7.492, 21.084, 17.45], [6.942, 24.063, 17.247], [5.448, 26.801, 17.589], [10.295, 15.296, 20.568], [5.449, 12.493, 20.559], [9.337, 18.198, 20.547], [7.724, 21.015, 20.418], [6.875, 23.929, 20.246], [7.117, 15.487, 20.205], [8.52, 26.899, 20.567], [6.164, 18.374, 20.463], [10.821, 21.176, 20.556], [9.964, 24.092, 20.561], [7.122, 15.802, 23.528], [8.377, 12.96, 23.528], [5.868, 18.643, 23.528], [10.885, 21.485, 23.528], [9.631, 24.327, 23.528], [9.317, 17.933, 23.528], [10.572, 15.091, 23.528], [8.063, 20.775, 23.528], [6.809, 23.617, 23.528], [5.554, 26.458, 23.528], [10.258, 15.802, 26.462], [5.241, 12.96, 26.462], [9.004, 18.643, 26.462], [7.749, 21.485, 26.462], [6.495, 24.327, 26.462], [7.436, 15.091, 26.462], [8.69, 26.459, 26.462], [6.182, 17.933, 26.462], [11.199, 20.775, 26.462], [9.945, 23.617, 26.462]]}, "notes_on_the_results": {"warnings": ["The first layer's atoms have moved sideways against one another by 0.5 Å in rms, so that layer has turned or rearranged under the rest of the film, and the results are for that structure. In PET-MAD this placing takes 0.18 J/m² to part, against a median of 0.18 for all 16."]}, "run_times": ["search of a film's placings with PET-MAD (112 atoms): 105 s on 16 vCPUs (AMD EPYC).", "r²SCAN+rVV10 relaxation of a slab, 5 runs (40 to 112 atoms): 50 to 1,217 s each on 16 vCPUs (AMD EPYC).", "r²SCAN+rVV10 levels of a slab (112 atoms): 69 s on 16 vCPUs (AMD EPYC)."]}